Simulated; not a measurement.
{"formula": "NaCu3F8", "space_group": "C2/m", "property": "band gap", "method": {"name": "HSE06, without phonons or spin–orbit coupling", "program": "dft", "known_error": "In our tests on 44 magnetic insulators of 3d metals, HSE06 missed the measured gap, mostly an edge of absorption, by 0.7 eV on average, and was usually too wide."}, "notes": ["Whether the gap is direct is judged in the zone of the magnetic cell, which is twice as large as the crystal's primitive cell and folds its bands.", "HSE06 can hold up moments and open a false gap in a compound of more than divalent copper that is really a metal.", "The remaining notes are on the crystal's structure and ground state.", "r²SCAN can choose the wrong magnetic order, or give one to a crystal that really has none."], "caution": "The crystal's structure or ground state is in some doubt; see the notes after the results.", "values": {"band_gap_eV": 1.92, "gap_type": "indirect", "least_direct_gap_eV": 2.01}, "structure": {"cell": {"a": 9.249, "b": 6.344, "c": 4.744, "beta": 93.27}, "sites": [["Na", "2a", 0, 0, 0], ["Cu", "2b", 0, 0.5, 0], ["Cu", "4f", 0.25, 0.25, 0.5], ["F", "4i", 0.3466, 0, 0.2515], ["F", "4i", 0.1588, 0, 0.6364], ["F", "8j", 0.097, 0.2822, 0.2167]], "relaxed_in": "r²SCAN", "starting_structure": "a calculated one from the Alexandria database"}, "ground_state": {"method": "r²SCAN", "program": "dft", "energy_above_hull_meV_per_atom": 0, "band_gap_eV": 0.07, "magnetic_order": "antiferromagnetic"}, "notes_on_the_results": {"notes": ["The remaining notes are on the crystal's structure and ground state.", "The crystal's relaxation moved far from the starting structure."]}, "run_times": {"this_property": ["HSE06 single point with band energies (24 atoms, 36 k-points, bands at 8 k-points, spin-polarised): 7.3 min on 16 vCPUs (Intel Xeon).", "PBEsol+U single point (24 atoms, 12 k-points, spin-polarised): 11 s on 4 vCPUs (Intel Xeon).", "PBEsol+U single point, 5 runs (24 atoms, 12 k-points, spin-polarised): 5 to 24 s each on 16 vCPUs (Intel Xeon), summing to 49 s.", "PBEsol+U search for the lowest filling of the orbitals (24 atoms, 12 k-points, spin-polarised, light settings): 50 s on 4 vCPUs (Intel Xeon).", "HSE06 single point with band energies (24 atoms, 36 k-points, bands at 8 k-points, spin-polarised): 66 min on 16 vCPUs (Intel Xeon).", "Together these used 20 vCPU-hours."]}}